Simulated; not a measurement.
{"series": "The ions of Zr(NHMe)₄₋ₙ(OMe)ₙ, in the gas", "what_changes": "the number of NHMe ligands that OMe replaces, n", "about": "These values are gathered from the members' own records, and the series may have further members that aren't given here. A pair of members is compared in the methods that have both. The methods disagree on it if two put it in opposite orders, each by more than any stated margin, and it's otherwise too close to tell if one is within that margin. Signs are counted likewise. A percentage is null where the mean size is within the margin. Agreement between methods doesn't show that they're right.", "quantities": [{"quantity": "the vertical ionisation energy, in eV", "methods_and_checks": ["Single points in PySCF, in a triple-zeta basis with diffuse functions (quadruple zeta for CCSD(T)), on ωB97X-D3(BJ) structures, with a shared spin–orbit shift and, unless the value is vertical, zero-point energy. A member may never have been made. The check that follows covers only the members that are marked as within it. On 24 measured vertical ionisation energies of transition metals' compounds (d⁰ and d¹⁰ halides and oxides, metallocenes and two carbonyls), ωB97M-V is off by a mean of 0.22 eV (2.3%), which passes the limit of 5% that was set beforehand, as do its trends."], "members": [{"member": "Zr(NHMe)4", "ωB97M-V": 8.04, "PBE0-D3(BJ)": 7.56, "r²SCAN-D4": 7.21, "B2GP-PLYP-D3(BJ)": 8.0}, {"member": "Zr(NHMe)(OMe)3", "ωB97M-V": 8.2, "PBE0-D3(BJ)": 7.97, "r²SCAN-D4": 7.75, "B2GP-PLYP-D3(BJ)": 8.14}, {"member": "Zr(OMe)4", "ωB97M-V": 9.69, "PBE0-D3(BJ)": 9.07, "r²SCAN-D4": 8.56, "B2GP-PLYP-D3(BJ)": 9.59, "CCSD(T)": 9.77}], "agreement": {"margin": 0.05, "all methods": {"on_each_member's_sign": {"agree": 3, "disagree": 0}, "on_each_pair's_order": {"agree": 3, "disagree": 0}}, "PBE0-D3(BJ) against ωB97M-V": {"on_each_member's_sign": {"agree": 3, "disagree": 0}, "on_each_pair's_order": {"agree": 3, "disagree": 0}, "mean_difference": -0.443, "mean_absolute_difference_as_percent_of_the_mean_size": 5.1, "mean_absolute_difference_in_changes_between_members_as_percent_of_their_mean_size": 23.6}, "r²SCAN-D4 against ωB97M-V": {"on_each_member's_sign": {"agree": 3, "disagree": 0}, "on_each_pair's_order": {"agree": 3, "disagree": 0}, "mean_difference": -0.803, "mean_absolute_difference_as_percent_of_the_mean_size": 9.3, "mean_absolute_difference_in_changes_between_members_as_percent_of_their_mean_size": 41.2}, "B2GP-PLYP-D3(BJ) against ωB97M-V": {"on_each_member's_sign": {"agree": 3, "disagree": 0}, "on_each_pair's_order": {"agree": 3, "disagree": 0}, "mean_difference": -0.0667, "mean_absolute_difference_as_percent_of_the_mean_size": 0.8, "mean_absolute_difference_in_changes_between_members_as_percent_of_their_mean_size": 3.6}}}, {"quantity": "the adiabatic ionisation energy, in eV", "methods_and_checks": ["Single points in PySCF, in a triple-zeta basis with diffuse functions (quadruple zeta for CCSD(T)), on ωB97X-D3(BJ) structures, with a shared spin–orbit shift and, unless the value is vertical, zero-point energy. A member may never have been made. Each ion has the lowest form that any start reached. Other isomers weren't searched for, and may lie lower. The check that follows covers only the members that are marked as within it. On 23 measured adiabatic ionisation energies of transition metals' compounds (small oxides, carbonyls, Cp compounds and three monofluorides), ωB97M-V is off by a mean of 0.22 eV (2.9%), which passes the limit of 5% that was set beforehand, as do its trends."], "members": [{"member": "Zr(NHMe)4", "ωB97M-V": 7.24, "PBE0-D3(BJ)": 7.02, "r²SCAN-D4": 6.87, "B2GP-PLYP-D3(BJ)": 7.18}, {"member": "Zr(NHMe)(OMe)3", "ωB97M-V": 7.52, "PBE0-D3(BJ)": 7.38, "r²SCAN-D4": 7.28, "B2GP-PLYP-D3(BJ)": 7.46}, {"member": "Zr(OMe)4", "note": "In r²SCAN-D4 the adiabatic ionisation energy is above the vertical one, by up to 0.13 eV in electronic energy, which a method's own lowest structures and states couldn't give. These are single points on ωB97X-D3(BJ)'s, so at least one of the two values is poor there.", "ωB97M-V": 9.0, "PBE0-D3(BJ)": 8.83, "r²SCAN-D4": 8.66, "B2GP-PLYP-D3(BJ)": 9.04, "CCSD(T)": 9.13}], "agreement": {"margin": 0.05, "all methods": {"on_each_member's_sign": {"agree": 3, "disagree": 0}, "on_each_pair's_order": {"agree": 3, "disagree": 0}}, "PBE0-D3(BJ) against ωB97M-V": {"on_each_member's_sign": {"agree": 3, "disagree": 0}, "on_each_pair's_order": {"agree": 3, "disagree": 0}, "mean_difference": -0.177, "mean_absolute_difference_as_percent_of_the_mean_size": 2.2, "mean_absolute_difference_in_changes_between_members_as_percent_of_their_mean_size": 4.5}, "r²SCAN-D4 against ωB97M-V": {"on_each_member's_sign": {"agree": 3, "disagree": 0}, "on_each_pair's_order": {"agree": 3, "disagree": 0}, "mean_difference": -0.317, "mean_absolute_difference_as_percent_of_the_mean_size": 4.0, "mean_absolute_difference_in_changes_between_members_as_percent_of_their_mean_size": 7.4}, "B2GP-PLYP-D3(BJ) against ωB97M-V": {"on_each_member's_sign": {"agree": 3, "disagree": 0}, "on_each_pair's_order": {"agree": 3, "disagree": 0}, "mean_difference": -0.0267, "mean_absolute_difference_as_percent_of_the_mean_size": 0.7, "mean_absolute_difference_in_changes_between_members_as_percent_of_their_mean_size": 5.7}}}, {"quantity": "the adiabatic electron affinity, in eV", "methods_and_checks": ["Single points in PySCF, in a triple-zeta basis with diffuse functions (quadruple zeta for CCSD(T)), on ωB97X-D3(BJ) structures, with a shared spin–orbit shift and, unless the value is vertical, zero-point energy. A member may never have been made. Each ion has the lowest form that any start reached. Other isomers weren't searched for, and may lie lower. The check that follows covers only the members that are marked as within it. On 36 measured adiabatic electron affinities of transition metals' compounds (mostly oxides and carbonyls, with only two halides), ωB97M-V is off by a mean of 0.20 eV (9.8%), which passes the limit of 12% that was set beforehand, as do its trends."], "members": [{"member": "Zr(NHMe)4", "note": "In ωB97M-V the anion lies above the neutral and a free electron, so it's at best metastable. Zr(NHMe)4⁻ holds its electron so weakly that more diffuse functions might bind it markedly more.", "ωB97M-V": -0.56, "PBE0-D3(BJ)": -0.48, "r²SCAN-D4": -0.39, "B2GP-PLYP-D3(BJ)": -0.55}, {"member": "Zr(NHMe)(OMe)3", "note": "Zr(NHMe)(OMe)3⁻ has 1 stretched or broken C–O bond (3.23 Å). Without the long bond, its pieces are C3H10NO3Zr (Hirshfeld charge -0.91) and CH3 (Hirshfeld charge -0.09). So this value isn't comparable with an intact ion's. In ωB97M-V the anion lies above the neutral and a free electron, so it's at best metastable.", "ωB97M-V": -0.41, "PBE0-D3(BJ)": -0.4, "r²SCAN-D4": -0.15, "B2GP-PLYP-D3(BJ)": -0.27}, {"member": "Zr(OMe)4", "note": "In ωB97M-V the anion lies above the neutral and a free electron, so it's at best metastable.", "ωB97M-V": -0.54, "PBE0-D3(BJ)": -0.5, "r²SCAN-D4": -0.35, "B2GP-PLYP-D3(BJ)": -0.62, "CCSD(T)": -0.55}], "agreement": {"margin": 0.05, "all methods": {"on_each_member's_sign": {"agree": 3, "disagree": 0}, "on_each_pair's_order": {"agree": 2, "disagree": 0, "too_close_to_tell": 1}}, "PBE0-D3(BJ) against ωB97M-V": {"on_each_member's_sign": {"agree": 3, "disagree": 0}, "on_each_pair's_order": {"agree": 2, "disagree": 0, "too_close_to_tell": 1}, "mean_difference": 0.0433, "mean_absolute_difference_as_percent_of_the_mean_size": 8.6, "mean_absolute_difference_in_changes_between_members_as_percent_of_their_mean_size": 46.7}, "r²SCAN-D4 against ωB97M-V": {"on_each_member's_sign": {"agree": 3, "disagree": 0}, "on_each_pair's_order": {"agree": 2, "disagree": 0, "too_close_to_tell": 1}, "mean_difference": 0.207, "mean_absolute_difference_as_percent_of_the_mean_size": 41.1, "mean_absolute_difference_in_changes_between_members_as_percent_of_their_mean_size": 60.0}, "B2GP-PLYP-D3(BJ) against ωB97M-V": {"on_each_member's_sign": {"agree": 3, "disagree": 0}, "on_each_pair's_order": {"agree": 2, "disagree": 0, "too_close_to_tell": 1}, "mean_difference": 0.0233, "mean_absolute_difference_as_percent_of_the_mean_size": 15.2, "mean_absolute_difference_in_changes_between_members_as_percent_of_their_mean_size": 146.7}}}, {"quantity": "the peak of the total cross section for ionisation by electrons, in Å²", "methods_and_checks": ["The binary-encounter-Bethe (BEB) model, on PySCF's Hartree–Fock orbitals with its threshold moved to DFT's ionisation energy, or on G₀W₀'s levels from ωB97X-D3(BJ). Both have core potentials beyond Ne. On 1 measured peak cross section of a transition metal's compound, BEB on Hartree–Fock's levels is off by 0.30 Å² (2.0%), but that is too few to judge."], "members": [{"member": "Zr(NHMe)4", "BEB on Hartree–Fock's levels": 25.8, "BEB on G₀W₀'s levels": 29.4}, {"member": "Zr(NHMe)(OMe)3", "BEB on Hartree–Fock's levels": 22.1, "BEB on G₀W₀'s levels": 25.7}, {"member": "Zr(OMe)4", "BEB on Hartree–Fock's levels": 21.6, "BEB on G₀W₀'s levels": 24.6}], "agreement": {"BEB on G₀W₀'s levels against BEB on Hartree–Fock's levels": {"on_each_member's_sign": {"agree": 3, "disagree": 0}, "on_each_pair's_order": {"agree": 3, "disagree": 0}, "mean_difference": 3.4, "mean_absolute_difference_as_percent_of_the_mean_size": 14.7, "mean_absolute_difference_in_changes_between_members_as_percent_of_their_mean_size": 14.3}}}, {"quantity": "the mean static electronic polarisability, in Å³", "methods_and_checks": ["ωB97M-V without its VV10 term, in PySCF, with all electrons in x2c-TZVPPall and diffuse functions. The polarisability is the electronic part alone, from the dipole in small static fields. The check that follows covers only the members that are marked as within it. On 16 measured polarisabilities (of hydrides, halides, three metallocenes and OsO4), ωB97M-V is off by a mean of 0.31 Å³ (3.6%), which passes the limit of 6% that was set beforehand, as do its trends."], "members": [{"member": "Zr(NHMe)4", "ωB97M-V": 19.7}, {"member": "Zr(NHMe)(OMe)3", "ωB97M-V": 17.7}, {"member": "Zr(OMe)4", "ωB97M-V": 17.0}]}]}